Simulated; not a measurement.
{"formula": "Ti6Ge2Si", "space_group": "P-62m", "property": "Bader charges", "method": {"name": "r²SCAN, with Bader's analysis of the density", "program": "our DFT code", "known_error": "In our tests on over 100 crystals, our DFT code's and VASP's mean charges of an element differed by 0.01 e in the median, and by about 0.3 e at most, in perchlorates, where our DFT code's match a calculation with all the electrons."}, "notes": ["Sites are numbered by element in the order of the structure's list, and are given only where an element's atoms differ by 0.05 e or more.", "A Bader charge is not an oxidation state: in a salt it's usually smaller, and in an alloy it also counts how the atoms share the space.", "Our own script averages the atoms' charges, and gives any maximum of the density on a bond between two like atoms of a non-metal or metalloid to those atoms.", "Electrons between the atoms, as in an electride, count as an atom's unless the density has a maximum there."], "values": {"mean_charges_e": {"Ti": 1.05, "Ge": -1.95, "Si": -2.41}, "charges_of_unlike_sites_e": {"Ti1": 1.01, "Ti2": 1.09}, "mean_basin_volumes_Å3": {"Ti": 12.1, "Ge": 24.3, "Si": 23.1}}, "structure": {"cell": {"a": 6.886, "c": 3.518}, "sites": [["Ti", "3f", 0.2534, 0, 0], ["Ti", "3g", 0.6005, 0, 0.5], ["Ge", "2c", "1/3", "2/3", 0], ["Si", "1b", 0, 0, 0.5]], "relaxed_in": "r²SCAN", "starting_structure": "a calculated one from the Open Quantum Materials Database"}, "ground_state": {"method": "r²SCAN", "program": "our DFT code", "energy_above_hull_meV_per_atom": 0, "magnetic_order": "none"}, "run_times": {"this_property": ["Our DFT code, r²SCAN single point with Bader charges (9 atoms, 686 k-points): 33 s on 4 vCPUs (AMD EPYC)."]}}